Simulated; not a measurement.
{"formula": "Cd2SnGeP4", "space_group": "I-4", "property": "point defect", "of": {"defect": "P vacancy"}, "method": {"name": "DD-RSH-CAM supercell at one k-point, with the atoms held where r²SCAN left them after a search in PBEsol, and corrected for its size", "program": "VASP 6.6.1, with our DFT code for the band gap and the permittivities, and pydefect 0.10.1 for the correction", "known_error": "Seven anion vacancies' levels were 0.2 eV from measured ones on average."}, "structure": {"cell": {"a": 5.845, "c": 11.227}, "sites": [["Cd", "2a", 0, 0, 0], ["Cd", "2c", 0, 0.5, 0.25], ["Sn", "2b", 0, 0, 0.5], ["Ge", "2d", 0, 0.5, 0.75], ["P", "8g", 0.2293, 0.2649, 0.6309]], "relaxed_in": "r²SCAN", "starting_structure": "a calculated one from the Open Quantum Materials Database"}, "values": {"host_band_gap_eV": 1.43, "stable_charges": [1, 0, -1], "transition_levels": [{"charges": "+1/0", "above_valence_band_eV": 0.64, "below_conduction_band_eV": 0.78}, {"charges": "0/-1", "above_valence_band_eV": 0.9, "below_conduction_band_eV": 0.53}]}, "ground_state": {"method": "r²SCAN", "program": "our DFT code", "energy_above_hull_meV_per_atom": 4, "magnetic_order": "none"}, "notes_on_the_results": {"notes": ["Charges from +3 to −1 were calculated, in a supercell of 48 atoms whose images lie 10.8 Å apart. There, at one mean-value k-point, away from Γ, VASP relaxed 13 defect structures with PBEsol, and then, with r²SCAN, the best at each charge that the defect held. A relaxation stops, often at its first step in the second functional, once it is predicted to gain under 4 meV more in the first or 8 meV in the second, and that gain is counted. One that runs out of steps may have up to 50 meV left. The size correction (after Kumagai and Oba) uses a static permittivity of 13.4.", "VASP then ran DD-RSH-CAM on five of the defect's structures and on the perfect cell, with the atoms held. Those are the states that were stable in r²SCAN or might become so, and the hybrid hasn't tested any other charge. The valence-band top is the perfect cell's highest level, moved by r²SCAN's step from its k-point to the true top, and the gap of 1.4 eV is DD-RSH-CAM's by our DFT code. These values leave out spin–orbit coupling, which hardly changes the ground state's gap. DD-RSH-CAM's share of exact exchange falls from 100% at short range to 9% at long range, which is the inverse of the crystal's electronic permittivity, and is half way between at 0.4 Å.", "As the Fermi level rises through the gap, the defect's charge goes from +1 to 0, then −1. (+1/0) lies 0.64 eV above the valence-band top and 0.78 eV below the conduction-band bottom. (0/−1) lies 0.90 eV above the valence-band top and 0.53 eV below the conduction-band bottom.", "Counting from the valence-band top, the study from r²SCAN's energies, in HSE06's gap of 1.4 eV, has (+1/0) at 0.57 eV; (0/−1) at 0.85 eV. That puts (+1/0) 0.83 eV and (0/−1) 0.55 eV below HSE06's conduction-band bottom.", "At a charge of +1, its nearest Ge (at first 2.34 Å away) moves about 0.2 Å outwards, its nearest Sn (at first 2.52 Å away) moves about 0.5 Å inwards, and its 2 nearest Cd (at first 2.56 to 2.59 Å away) move about 0.3 Å outwards. At a charge of 0, with one unpaired electron and 45% of the atoms' spin on one Ge and one Sn, its nearest Ge (at first 2.34 Å away) moves about 0.15 Å inwards, its nearest Sn (at first 2.52 Å away) moves about 0.45 Å inwards, and its 2 nearest Cd (at first 2.56 to 2.59 Å away) move about 0.3 Å outwards. At a charge of −1, its nearest Ge (at first 2.34 Å away) moves about 0.35 Å inwards, its nearest Sn (at first 2.52 Å away) moves about 0.45 Å inwards, and its 2 nearest Cd (at first 2.56 to 2.59 Å away) move about 0.25 Å outwards.", "The remaining notes are on the crystal's structure and ground state.", "At its size, the gap in r²SCAN is typically 20 to 40% too narrow, by our tests, and can be under half the real one."]}, "run_times": {"this_property": ["Our DFT code, r²SCAN DFPT permittivity and Born charges with their ground state (8 atoms, 128 k-points, further k-points of its own for the field's response): 2.2 min on 16 vCPUs (AMD EPYC).", "Our DFT code, RPA@r²SCAN dielectric matrix at one q-point with its ground state (8 atoms, 4 k-points, 800 empty bands, 150 eV screening cutoff): 14 s on 16 vCPUs (Intel Xeon).", "Our DFT code, DD-RSH-CAM single point (8 atoms, 75 k-points): 26 s on 16 vCPUs (AMD EPYC).", "Our DFT code, DD-RSH-CAM's screened stand-in single point with band energies (8 atoms, 75 k-points, bands at 3 k-points): 46 s on 16 vCPUs (AMD EPYC).", "Our DFT code, r²SCAN single point (8 atoms, 4×4×4 k-mesh): 6 s on 4 vCPUs (Intel Xeon 6975P-C).", "Our DFT code, HSE06 single point with band energies (8 atoms, 75 k-points, bands at 3 k-points): 63 s on 16 vCPUs (AMD EPYC).", "Our DFT code, r²SCAN single point with band energies (8 atoms, 5×5×5 k-mesh, bands at 4 k-points): 11 s on 4 vCPUs (AMD EPYC).", "Our DFT code, r²SCAN DFPT Γ-point phonons, permittivity and Born charges with their ground state (8 atoms, 128 k-points, further k-points of its own for the field's response): 97 s on 16 vCPUs (AMD EPYC).", "pydefect, finite-size charge corrections, 18 runs: 2 to 3 s each on 4 vCPUs, summing to 47 s.", "Its runs, timed or not, include those on the perfect crystal, and the semilocal search for the defect's structures."]}}